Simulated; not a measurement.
{"formula": "TiO", "space_group": "Pmm2", "property": "band gap", "method": {"name": "HSE06, without phonons or spin–orbit coupling", "program": "dft", "known_error": "In our tests HSE06 left no gap in two magnets that are measured to have one of about 1 eV or more."}, "notes": ["The calculation keeps the crystal's symmetry, so it could miss a gap that needs orbitals or charges to order, or atoms to pair.", "The remaining notes are on the crystal's structure and ground state.", "r²SCAN+U can choose the wrong magnetic order, or give one to a crystal that really has none.", "A U can give moments to a compound with one d electron that really has none, as it does the metal SrVO₃, and VO₂, whose ions really pair."], "caution": "The crystal's structure or ground state is in some doubt; see the notes after the results.", "values": {"band_gap_eV": 0.0, "sizes_of_the_largest_moments_within_atomic_spheres_μB": {"Ti": 0.56}}, "structure": {"cell": {"a": 3.003, "b": 6.55, "c": 3.817}, "sites": [["Ti", "1a", 0, 0, 0], ["Ti", "2h", 0.5, 0.2771, 0.4714], ["O", "1b", 0, 0.5, 0.4697], ["O", "2h", 0.5, 0.2121, 0.9695]], "relaxed_in": "r²SCAN+U (U = 1.4 eV on Ti)", "starting_structure": "a calculated one from the Open Quantum Materials Database"}, "ground_state": {"method": "r²SCAN+U", "program": "dft", "energy_above_hull_meV_per_atom": 75, "band_gap_eV": 0.0, "magnetic_order": "antiferromagnetic"}, "notes_on_the_results": {"notes": ["The valence and conduction bands overlap, by at least 0.16 eV.", "The remaining notes are on the crystal's structure and ground state.", "Another structure of this formula, one from the Materials Project in space group P-62m, lies 63 meV per atom below the crystal.", "The lowest calculated mixture of competing phases rests on the fitted energy of Ti, with which that metal's compounds are usually off by 0.1 eV for each of its atoms, and seldom by over 0.3. Alloys and other metal-rich compounds of Ti are left out in r²SCAN+U, and one of them might lower the mixture.", "The crystal comes out as a metal with its U, which suits insulators: a U favours moments, and an order of charges or orbitals that would open a gap can be missed."]}, "run_times": {"this_property": ["HSE06 single point with band energies, 2 runs (12 atoms, 108 k-points, bands at 5 k-points, spin-polarised): 2.2 min each on 16 vCPUs (Intel Xeon).", "PBEsol+U single point, 2 runs (12 atoms, 16 k-points, spin-polarised): 11 to 12 s each on 4 vCPUs (Intel Xeon).", "PBEsol+U search for the lowest filling of the orbitals (12 atoms, 16 k-points, spin-polarised, light settings): 35 s on 4 vCPUs (Intel Xeon).", "Together these used 75 vCPU-minutes."]}}